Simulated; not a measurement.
{"formula": "Sc5SiS5", "space_group": "C2/m", "property": "relaxed structure and formation energy", "method": {"name": "r²SCAN", "program": "dft", "known_error": "On compounds other than oxides and halides in our tests, it missed measured formation enthalpies by 0.06 eV per atom and volumes by 1.6% on average. Its competing phases and elements may have used any of our builds. Put on one zero, their energies agreed within 0.13 meV per atom in nine of ten, but about one magnetic run in fifty ended in another state."}, "notes": ["A learned potential took the relaxation's first steps, and DFT finished it. No distortion of lower symmetry was looked for, except any that an order of spins or orbitals brings, so the crystal may be unstable against one.", "The hull is built from a list of measured and predicted phases of these elements, in the same method. Most of those were relaxed by a learned potential and then loosely by DFT, which in a few left the potential's cell as it was.", "In our tests the cohesive energies of 22 transition metals missed by 0.4 eV per atom on average, and a compound carries its elements' errors in proportion.", "The states at the Fermi level are averaged over about 0.1 eV.", "A label such as Sc1 counts that element's sites, in the structure's order.", "The formation energy is relative to hcp Sc (ferromagnetic in r²SCAN, unlike the real metal; the moments lower that metal by about 40 meV per Sc atom), diamond Si and orthorhombic S₈.", "Our list of phases has no other structure of this formula, so none was compared."], "structure": {"cell": {"a": 11.765, "b": 5.243, "c": 7.428, "beta": 108.39}, "sites": [["Sc", "2a", 0, 0, 0], ["Sc", "4i", 0.3349, 0, 0.6634], ["Sc", "4i", 0.3391, 0, 0.1754], ["Si", "2b", 0, 0.5, 0], ["S", "2d", 0, 0.5, 0.5], ["S", "4i", 0.1705, 0, 0.3333], ["S", "4i", 0.172, 0, 0.8406]], "relaxed_in": "r²SCAN", "before_relaxation": {"source": "a guess, made by putting other elements into a known structure and scaling its cell", "space_group": "C2/m", "cell": {"a": 11.809, "b": 5.281, "c": 7.46, "beta": 108.29}, "sites": [["Sc", "2a", 0, 0, 0], ["Sc", "4i", 0.3338, 0, 0.6611], ["Sc", "4i", 0.3374, 0, 0.1768], ["Si", "2b", 0, 0.5, 0], ["S", "2d", 0, 0.5, 0.5], ["S", "4i", 0.1686, 0, 0.3338], ["S", "4i", 0.1714, 0, 0.84]]}}, "values": {"formation_energy_eV_per_atom": -1.944, "energy_above_hull_meV_per_atom": 31, "cohesive_energy_eV_per_atom": 5.54, "band_gap_eV": 0.0, "states_at_fermi_level_per_eV_per_atom": 0.21, "unenhanced_sommerfeld_coefficient_mJ_per_K2_per_mol_of_atoms": 0.48, "density_g_per_cm3": 3.16, "volume_Å3_per_atom": 19.76, "magnetic_order": "none", "dimensions_of_bonding": 3, "is_polar": false, "nearest_neighbours_Å": {"Sc–S": 2.55, "Sc–Si": 2.62}, "neighbours": {"Sc1": "2 Si at 2.62 Å and 4 S at 2.65 Å", "Sc2": "5 S at 2.59 to 2.65 Å, 1 Si at 2.64 Å and 9 Sc at 3.64 to 3.79 Å", "Sc3": "5 S at 2.55 to 2.64 Å, 1 Si at 2.62 Å and 10 Sc at 3.64 to 3.82 Å", "Si": "6 Sc (4 at 2.62 and 2 at 2.64 Å) [octahedron]", "S1": "4 Sc (2 at 2.55 and 2 at 2.59 Å)", "S2 and S3": "5 Sc at 2.60 to 2.65 Å"}, "lowest_mixture_of_other_formulas": [{"formula": "Sc5S6", "space_group": "C2/m", "share_of_atoms": 0.833, "formation_energy_eV_per_atom": -2.213, "structure_is_from": "Alexandria"}, {"formula": "ScSi", "space_group": "Cmcm", "share_of_atoms": 0.151, "formation_energy_eV_per_atom": -0.87, "structure_is_from": "the Materials Project"}, {"formula": "Si", "share_of_atoms": 0.015}], "energy_above_that_mixture_meV_per_atom": 31}, "notes_on_the_results": {"notes": ["Through its 4 S, Sc1 shares edges with 2 Sc, and corners with 12 Sc (Sc–S–Sc 89 to 179°). Through its 5 S, Sc2 shares edges with 5 Sc, and corners with 9 Sc (Sc–S–Sc 90 to 180°). Through its 5 S, Sc3 shares edges with 6 Sc, and corners with 7 Sc (Sc–S–Sc 89 to 180°). That count leaves out Si.", "No lower state came from starting with parallel spins."]}, "run_times": {"relaxation_and_ground_state": ["The learned potential PET-MAD, first guess at the structure, which DFT may not use (11 atoms): 11 s on 4 vCPUs (AMD EPYC).", "r²SCAN single point, 2 runs (11 atoms): 10 s (36 k-points, spin-polarised) and 12 s (180 k-points, light settings) on 4 vCPUs (AMD EPYC).", "r²SCAN single point, 3 runs (11 atoms): from 8 s to 8 s (both of those: 180 k-points, spin-polarised, light settings) on 16 vCPUs (AMD EPYC), summing to 24 s.", "r²SCAN relaxation (11 atoms, 200 k-points, 5 steps): 11 s on 16 vCPUs (AMD EPYC).", "r²SCAN single point with band energies (11 atoms, 240 k-points, bands at 282 k-points): 14 s on 16 vCPUs (AMD EPYC).", "Together these used 15 vCPU-minutes."]}}